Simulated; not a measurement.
{"formula": "CaRh2In9", "space_group": "P6/mmm", "property": "relaxed structure and formation energy", "method": {"name": "r²SCAN", "program": "dft", "known_error": "On alloys and other crystals with few anions or none in our tests, it missed measured formation enthalpies by 0.05 eV per atom and volumes by 1.5% on average. Its competing phases and elements may have used any of our builds. Put on one zero, their energies agreed within 0.13 meV per atom in nine of ten, but about one magnetic run in fifty ended in another state."}, "notes": ["A learned potential took the relaxation's first steps, and DFT finished it. No distortion of lower symmetry was looked for, except any that an order of spins or orbitals brings, so the crystal may be unstable against one.", "The hull is built from a list of measured and predicted phases of these elements, in the same method. Most of those were relaxed by a learned potential and then loosely by DFT, which in a few left the potential's cell as it was.", "In our tests the cohesive energies of 22 transition metals missed by 0.4 eV per atom on average, and a compound carries its elements' errors in proportion.", "The states at the Fermi level are averaged over about 0.1 eV.", "A label such as In1 counts that element's sites, in the structure's order.", "The formation energy is relative to fcc Ca, fcc Rh and tetragonal In.", "Our list of phases has no other structure of this formula, so none was compared."], "structure": {"cell": {"a": 8.914, "c": 4.155}, "sites": [["Ca", "1a", 0, 0, 0], ["Rh", "2c", "1/3", "2/3", 0], ["In", "3f", 0.5, 0, 0], ["In", "6m", 0.203, 0.406, 0.5]], "relaxed_in": "r²SCAN", "before_relaxation": {"source": "a guess, made by putting other elements into a structure that learned potentials had estimated from like compounds, and scaling its cell", "space_group": "P6/mmm", "cell": {"a": 8.817, "c": 4.314}, "sites": [["Ca", "1a", 0, 0, 0], ["Rh", "2c", "1/3", "2/3", 0], ["In", "3f", 0.5, 0, 0], ["In", "6m", 0.2094, 0.4188, 0.5]]}}, "values": {"formation_energy_eV_per_atom": -0.356, "energy_above_hull_meV_per_atom": 54, "cohesive_energy_eV_per_atom": 3.24, "band_gap_eV": 0.0, "states_at_fermi_level_per_eV_per_atom": 0.31, "unenhanced_sommerfeld_coefficient_mJ_per_K2_per_mol_of_atoms": 0.74, "density_g_per_cm3": 7.43, "volume_Å3_per_atom": 23.83, "magnetic_order": "none", "dimensions_of_bonding": 3, "is_polar": false, "nearest_neighbours_Å": {"Rh–In": 2.57, "Ca–In": 3.76}, "neighbours": {"Ca": "12 In at 3.76 Å and 2 Ca at 4.15 Å", "Rh": "9 In (3 at 2.57 and 6 at 2.89 Å) [tricapped trigonal prism]", "In1": "2 Rh at 2.57 Å (180° apart) and 8 In at 3.13 Å", "In2": "2 Rh at 2.89 Å, 8 In (6 at 3.13 and 2 at 3.48 Å) and 2 Ca at 3.76 Å"}, "lowest_mixture_of_other_formulas": [{"formula": "RhIn3", "space_group": "P4_2/mnm", "share_of_atoms": 0.444, "formation_energy_eV_per_atom": -0.392, "structure_is_from": "the Materials Project"}, {"formula": "Rh2In9", "space_group": "P2_1/c", "share_of_atoms": 0.306, "formation_energy_eV_per_atom": -0.286, "structure_is_by_analogy": true}, {"formula": "CaIn2", "space_group": "P6_3/mmc", "share_of_atoms": 0.25, "formation_energy_eV_per_atom": -0.594, "structure_is_from": "the Materials Project"}], "energy_above_that_mixture_meV_per_atom": 54}, "notes_on_the_results": {"notes": ["No lower state came from starting with parallel or opposed spins."]}, "run_times": {"relaxation_and_ground_state": ["The learned potential PET-MAD, first guess at the structure, which DFT may not use (12 atoms): 11 s on 4 vCPUs (AMD EPYC).", "r²SCAN single point, 6 runs (12 atoms): from 7 s (144 k-points, light settings) to 22 s (144 k-points, spin-polarised, light settings) on 4 vCPUs, summing to 92 s.", "r²SCAN single point, 3 runs (24 atoms, spin-polarised, light settings): from 11 s (80 k-points) to 15 s (72 k-points) on 16 vCPUs (AMD EPYC), summing to 37 s.", "r²SCAN relaxation, 2 runs (12 atoms): 11 s (225 k-points, 6 steps) and 12 s (432 k-points, 4 steps) on 16 vCPUs (AMD EPYC).", "r²SCAN single point with band energies (12 atoms, 250 k-points, bands at 98 k-points): 16 s on 16 vCPUs (AMD EPYC).", "Together these used 27 vCPU-minutes."]}}